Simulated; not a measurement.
{"formula": "Cd5(AsO4)3Cl", "space_group": "P6_3/m", "property": "refractive index and optical absorption", "method": {"name": "r²SCAN by independent particles, moved to HSE06's gap, without excitons, local fields, phonons or spin–orbit coupling", "program": "dft", "known_error": "In our tests on 54 crystals with direct gaps over 1.2 eV, it missed the refractive index measured below the gap by 3% on average, while Abbe numbers were about a quarter too high, and absorption near the edge was often only half the measured."}, "notes": ["The onsets share the error of HSE06's gap. In our tests on 31 oxides and halides of Zn, Cd, Ga, In, Ge, Sn or Sb, HSE06's gap was nearly always narrower than the measured one, by 0.55 eV on average.", "The remaining notes are on the crystal's structure and ground state.", "The gap of an oxide of Zn, Cd, In or tetravalent Sn in r²SCAN is often half the real one."], "structure": {"cell": {"a": 10.099, "c": 6.534}, "sites": [["Cd", "4f", "1/3", "2/3", 0.0025], ["Cd", "6h", 0.2744, 0.0337, 0.25], ["As", "6h", 0.4062, 0.3815, 0.25], ["O", "6h", 0.1599, 0.643, 0.25], ["O", "6h", 0.539, 0.1407, 0.25], ["O", "12i", 0.0825, 0.3443, 0.5463], ["Cl", "2a", 0, 0, 0.25]], "relaxed_in": "r²SCAN", "starting_structure": "a calculated one from the Materials Cloud three-dimensional crystals database, as copied in the data set Massive Atomic Diversity"}, "values": {"refractive_index_at_long_wavelengths": 1.88, "electronic_permittivity": 3.52, "refractive_index_at_589_nm": 1.91, "refractive_index_at_589_nm_by_polarisation": {"across c": 1.92, "along c": 1.9}, "birefringence_at_long_wavelengths": 0.012, "birefringence_at_589_nm": 0.013, "abbe_number": 33, "onset_of_direct_absorption_at_1_per_μm_eV": 4.07, "onset_above_band_gap_eV": 1.15, "onset_of_direct_absorption_at_10_per_μm_eV": 4.86, "direct_absorption_at_589_nm_per_μm": 0, "efficiency_of_an_ideal_solar_cell_0.5_μm_thick_by_direct_absorption_percent": 0.7}, "ground_state": {"method": "r²SCAN", "program": "dft", "energy_above_hull_meV_per_atom": 0, "magnetic_order": "none"}, "notes_on_the_results": {"notes": ["Every transition is moved up by 0.93 eV, which makes the least direct gap 2.92 eV, as in HSE06. That is also its band gap.", "The transition across r²SCAN's least direct gap, at Γ, is weak: its Kane energy 2|p|²/m is 0.12 eV, as a mean over polarisations (0.00 across c and 0.36 along c). The first transition at that point whose mean Kane energy is 1 eV or more lies 1.13 eV higher.", "Direct absorption that is under 1 per μm, but can still matter in a thick piece, begins at the least direct gap of 2.92 eV.", "Some polarisation reaches 1 per μm at 4.06 eV, and at 4.32 eV all of them do, a spread of 0.27 eV. By axis, it is first reached at 4.06 eV across c and 4.32 eV along c.", "Up to 10 eV, the mean ε₂, smoothed by 0.1 eV, has a peak of 2.9 at 7.7 eV.", "Sunlight (AM1.5G) offers 2.3 mA/cm² above the band gap of 2.92 eV, of which a film 500 nm thick on a mirror, with no reflection at its front, absorbs 0.3. With only the radiative loss of a perfect absorber with that gap, a film's efficiency would be 0.7%."]}, "run_times": {"this_property": ["HSE06 single point with band energies (42 atoms, 36 k-points, bands at 1 k-point): 51 s on 32 vCPUs (AMD EPYC).", "r²SCAN single point with independent-particle optics (42 atoms, 45 k-points, 348 bands, k·p interpolation between the k-points): 44 s on 16 vCPUs (AMD EPYC).", "r²SCAN single point with independent-particle optics (42 atoms, 45 k-points, 1 k-point for the optics, 59 empty bands): 21 s on 16 vCPUs (AMD EPYC).", "Together these used 45 vCPU-minutes."]}}